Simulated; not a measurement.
{"formula": "SnS", "space_group": "Fddd", "property": "relaxed structure and formation energy", "method": {"name": "r²SCAN+rVV10", "program": "our DFT code"}, "notes": ["A learned potential took the relaxation's first steps, and DFT finished it. No distortion of lower symmetry was looked for, except any that an order of spins or orbitals brings, so the crystal may be unstable against one.", "The values with spin–orbit coupling rest on a further run, with no atom moved. All the others leave it out. In our tests on six compounds, our DFT code and VASP differed by 0.01 eV per atom on average in the coupling's effect on the formation energy.", "The hull is built from a list of measured and predicted phases of these elements, in the same method. Most of those were relaxed by a learned potential and then loosely by DFT, which in a few left the potential's cell as it was.", "The formation energy is relative to grey Sn and orthorhombic S₈."], "caution": "Some of these results are doubtful; see the notes after them.", "values": {"formation_energy_eV_per_atom": -0.46, "energy_above_hull_meV_per_atom": 62, "cohesive_energy_eV_per_atom": 3.73, "band_gap_eV": 0.27, "gap_is_direct": false, "least_direct_gap_eV": 0.39, "density_g_per_cm3": 5.07, "volume_Å3_per_atom": 24.71, "magnetic_order": "none", "formation_energy_with_spin_orbit_eV_per_atom": -0.449, "band_gap_with_spin_orbit_eV": 0.24, "least_direct_gap_with_spin_orbit_eV": 0.37, "dimensions_of_bonding": 3, "is_polar": false, "nearest_neighbours_Å": {"Sn–S": 2.65}, "neighbours": {"Sn": "6 S (2 at 2.65, 2 at 2.92 and 2 at 3.31 Å)", "S": "6 Sn (2 at 2.65, 2 at 2.92 and 2 at 3.31 Å)"}, "shortest_distances_of_other_pairs_Å": {"Sn–Sn": 3.65}, "lowest_mixture_of_other_formulas": [{"formula": "Sn2S3", "space_group": "Pnma", "share_of_atoms": 0.833, "formation_energy_eV_per_atom": -0.523, "structure_is_from": "the Materials Project"}, {"formula": "Sn", "share_of_atoms": 0.167}], "energy_above_that_mixture_meV_per_atom": -24}, "measured": ["Measured on SnS (Pnma): band gap 1.01 eV (powder, diffuse reflectance spectroscopy).", "Measured on SnS (phase not stated): band gap 1.1 eV (indirect, bulk).", "Measured on SnS (orthorhombic (GeS-type, Pnma)): band gap 1.16 eV (single crystal, 20 K, x-polarised optical absorption).", "Measured on SnS (Pnma): cohesive energy 3.53 eV per atom (heats of formation).", "Measured on SnS (Pnma): cohesive energy 682 kJ/mol (heats of formation).", "Measured on SnS (orthorhombic, Pnma): density 5.22 g/cm³ (298 K).", "Measured on SnS (herzenbergite, Pnma): density 5.2 g/cm³ (from X-ray cell).", "Measured on SnS (orthorhombic, Pnma): density 5.08 g/cm³.", "Measured on SnS (Pnma): formation enthalpy -100 kJ/mol (298 K).", "Measured on SnS (Pnma): formation enthalpy -105 kJ/mol.", "Measured on SnS (Pnma): formation enthalpy -110 kJ/mol (298 K, thermochemical tables).", "Measured on SnS (orthorhombic, Pnma): smallest direct gap 1.3 eV.", "Measured on SnS (orthorhombic, Pnma): smallest direct gap 1.3 eV (bulk).", "Measured on SnS (orthorhombic, Pnma): smallest direct gap 1.3 eV (approximate).", "Measured on SnS (Pnma): volume 24.54 Å³/atom (diffraction).", "Measured on SnS (Pnma): volume 24.19 Å³/atom (diffraction).", "Measured on SnS (Pnma): volume 24.31 Å³/atom (diffraction)."], "structure": {"origin_choice": 2, "cell": {"a": 7.451, "b": 9.211, "c": 11.519}, "sites": [["Sn", "16e", 0.3801, 0.125, 0.125], ["S", "16f", 0.125, 0.3253, 0.125]], "relaxed_in": "r²SCAN+rVV10", "before_relaxation": {"source": "a calculated one from the Alexandria database", "space_group": "Fddd", "origin_choice": 2, "cell": {"a": 7.685, "b": 9.076, "c": 11.69}, "sites": [["Sn", "16e", 0.3755, 0.125, 0.125], ["S", "16f", 0.125, 0.3332, 0.125]]}}, "notes_on_the_results": {"notes": ["With a gap as narrow as this crystal's, r²SCAN+rVV10 can put the wrong valley lowest, as it does in Ge.", "Through its 6 S, Sn shares edges with 12 Sn, and corners with 6 Sn (Sn–S–Sn 162 to 168°).", "The crystal lies 62 meV per atom above another structure of this formula, a measured one (COD 8104281) in space group Pnma. That structure has a formation energy of −0.522 eV per atom and 24.6 Å³ per atom, and is listed with 8 atoms in its primitive cell. On its own mesh of k-points, that structure's gap is 1.1 eV in r²SCAN+rVV10.", "No moments survive from a start with parallel spins.", "The band gap is indirect, from a point near k = (0.01, 0.87, 0.01) to a point near k = (0.94, 0, 0). The least direct gap lies at a point near k = (0, 0.82, 0). Here k is in the reciprocal axes of the conventional cell.", "In r²SCAN+rVV10, a gap as narrow as this crystal's is often half the real one, or less."], "on_the_method": {"known_error": "On compounds with a large volume per atom in our tests, it missed measured formation enthalpies by 0.06 eV per atom and volumes by 1.7% on average. Its competing phases and elements may have used any of our builds. Put on one zero, their energies agreed within 0.13 meV per atom in nine of ten, but about one magnetic run in fifty ended in another state."}}, "run_times": {"relaxation_and_ground_state": ["The learned potential PET-MAD, first guess at the structure, which DFT may not use (8 atoms): 13 s on 4 vCPUs (AMD EPYC).", "Our DFT code, r²SCAN+rVV10 single point, 4 runs (8 atoms): from 5 s (75 k-points) to 12 s (45 k-points, spin-polarised) on 4 vCPUs (AMD EPYC), summing to 31 s.", "Our DFT code, r²SCAN+rVV10 relaxation, 2 runs (8 atoms, 7 steps): 9 s (96 k-points) and 9 s (192 k-points) on 16 vCPUs (AMD EPYC).", "Our DFT code, r²SCAN+rVV10 single point with band energies, 2 runs (8 atoms, 144 k-points): 6 s (bands at 81 k-points) and 8 s (bands at 115 k-points) on 16 vCPUs (AMD EPYC).", "Our DFT code, r²SCAN+rVV10 single point with band energies, 2 runs (8 atoms, 144 k-points): 10 s (bands at 17 k-points) and 15 s (bands at 52 k-points) on 4 vCPUs (AMD EPYC).", "Our DFT code, r²SCAN+rVV10+SOC single point with band energies (8 atoms, 75 k-points, bands at 14 k-points): 9 s on 16 vCPUs (AMD EPYC).", "Together these used 16 vCPU-minutes."]}}